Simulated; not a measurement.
{"formula": "CsAgSrCl4", "space_group": "P2_1/m", "property": "relaxed structure and formation energy", "method": {"name": "r²SCAN+rVV10", "program": "dft"}, "notes": ["A learned potential took the relaxation's first steps, and DFT finished it. No distortion of lower symmetry was looked for, except any that an order of spins or orbitals brings, so the crystal may be unstable against one.", "The hull is built from a list of measured and predicted phases of these elements, in the same method. Most of those were relaxed by a learned potential and then loosely by DFT, which in a few left the potential's cell as it was.", "In our tests the cohesive energies of 22 transition metals missed by 0.4 eV per atom on average, and a compound carries its elements' errors in proportion.", "A label such as Cl1 counts that element's sites, in the structure's order.", "The formation energy is relative to bcc Cs, fcc Ag, fcc Sr (ferromagnetic in r²SCAN+rVV10, unlike the real metal; the moments lower that metal by about 8 meV per Sr atom) and Cl₂ molecules.", "Our list of phases has no other structure of this formula, so none was compared.", "r²SCAN+rVV10 puts Cu's and Ag's filled d levels too high, so such a compound's gap is typically 1 to 2 eV too narrow, and can close."], "values": {"formation_energy_eV_per_atom": -2.073, "energy_above_hull_meV_per_atom": 60, "cohesive_energy_eV_per_atom": 3.66, "band_gap_eV": 3.81, "gap_is_direct": false, "least_direct_gap_eV": 3.88, "density_g_per_cm3": 3.71, "volume_Å3_per_atom": 30.08, "magnetic_order": "none", "dimensions_of_bonding": 3, "is_polar": false, "nearest_neighbours_Å": {"Ag–Cl": 2.46, "Sr–Cl": 2.89, "Cs–Cl": 3.28}, "neighbours": {"Cs": "8 Cl at 3.28 to 3.77 Å and 1 Ag at 3.77 Å [1 more Cl at 4.31 Å]", "Ag": "4 Cl (1 at 2.46, 1 at 2.55 and 2 at 2.57 Å) [AgCl₄ tetrahedron, angles 90 to 122°]", "Sr": "8 Cl (6 at 2.89 to 2.99 and 2 at 3.78 Å) and 1 Ag at 3.49 Å [1 more Cl at 4.50 Å]", "Cl1": "1 Ag at 2.46 Å, 1 Sr at 2.99 Å and 3 Cs (1 at 3.43 and 2 at 3.71 Å)", "Cl2": "1 Ag at 2.55 Å, 3 Sr (1 at 2.89 and 2 at 3.78 Å) and 1 Cs at 3.28 Å", "Cl3": "1 Ag at 2.57 Å, 2 Sr at 2.92 and 2.98 Å and 2 Cs at 3.56 and 3.77 Å"}, "lowest_mixture_of_other_formulas": [{"formula": "CsSr2Cl5", "space_group": "P2_1/c", "share_of_atoms": 0.571, "formation_energy_eV_per_atom": -2.806, "structure_is_by_analogy": true}, {"formula": "CsAgCl2", "space_group": "Cmcm", "share_of_atoms": 0.286, "formation_energy_eV_per_atom": -1.518, "structure_is_from": "the Materials Project"}, {"formula": "AgCl", "space_group": "Fm-3m", "share_of_atoms": 0.143, "formation_energy_eV_per_atom": -0.673, "structure_is_from": "the Materials Project"}], "energy_above_that_mixture_meV_per_atom": 60}, "structure": {"cell": {"a": 6.923, "b": 6.912, "c": 9.413, "beta": 110.76}, "sites": [["Cs", "2e", 0.2693, 0.25, 0.4464], ["Ag", "2e", 0.7319, 0.25, 0.8101], ["Sr", "2e", 0.2705, 0.25, 0.946], ["Cl", "2e", 0.9337, 0.25, 0.6406], ["Cl", "2e", 0.9639, 0.25, 0.0892], ["Cl", "4f", 0.4634, 0.5134, 0.7938]], "relaxed_in": "r²SCAN+rVV10", "before_relaxation": {"source": "a calculated one from the Alexandria database", "space_group": "P2_1/m", "cell": {"a": 7.18, "b": 7.183, "c": 9.637, "beta": 110.33}, "sites": [["Cs", "2e", 0.2431, 0.25, 0.4462], ["Ag", "2e", 0.731, 0.25, 0.8192], ["Sr", "2e", 0.2789, 0.25, 0.9493], ["Cl", "2e", 0.9451, 0.25, 0.6585], ["Cl", "2e", 0.9829, 0.25, 0.0881], ["Cl", "4f", 0.4709, 0.5094, 0.7991]]}}, "notes_on_the_results": {"notes": ["Through its 4 Cl, Ag shares edges with 4 Sr. Through its 8 Cl, Sr shares edges with 4 Ag and 4 Sr, and corners with 2 Sr. That count leaves out Cs.", "No moments survive from a start with parallel spins.", "The band gap is indirect, from the zone-boundary point k = (0.5, 0, 0) to Γ. The least direct gap lies at Γ. Here k is in the reciprocal axes of the conventional cell."], "on_the_method": {"known_error": "On compounds with a large volume per atom in our tests, it missed measured formation enthalpies by 0.06 eV per atom and volumes by 1.7% on average. Its competing phases and elements may have used any of our builds. Put on one zero, their energies agreed within 0.13 meV per atom in nine of ten, but about one magnetic run in fifty ended in another state."}}, "run_times": {"relaxation_and_ground_state": ["The learned potential PET-MAD, first guess at the structure, which DFT may not use (14 atoms): 8 s on 4 vCPUs (Intel Xeon).", "r²SCAN+rVV10 single point (14 atoms, 24 k-points, spin-polarised): 26 s on 4 vCPUs (Intel Xeon).", "r²SCAN+rVV10 single point (14 atoms, 96 k-points): 8 s on 16 vCPUs (AMD EPYC).", "r²SCAN+rVV10 relaxation (14 atoms, 24 k-points, 5 steps): 15 s on 16 vCPUs (Intel Xeon).", "r²SCAN+rVV10 single point with band energies, 2 runs (14 atoms, 24 k-points): 6 s (bands at 21 k-points) and 20 s (bands at 76 k-points) on 16 vCPUs (Intel Xeon).", "Together these used 15 vCPU-minutes."]}}